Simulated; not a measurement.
{"formula": "Na3ScF6", "space_group": "P2_1/c", "property": "point defect", "of": {"defect": "Hf on Sc's site"}, "method": {"name": "r²SCAN supercell at one k-point, searched from several starting structures in PBEsol, corrected for its size, and set against HSE06's band edges", "program": "VASP 6.6.1, with our DFT code for the band edges and the permittivity, and pydefect 0.10.1 for the correction"}, "notes": ["Charges from +1 to −1 were calculated, in a supercell of 80 atoms whose images lie 11.1 Å apart. There, at one mean-value k-point, away from Γ, VASP relaxed eleven defect structures with PBEsol, and then, with r²SCAN, the best at each charge that the defect held. A relaxation stops, often at its first step in the second functional, once it is predicted to gain under 4 meV more in the first or 8 meV in the second, and that gain is counted. One that runs out of steps may have up to 50 meV left. The size correction (after Kumagai and Oba) uses a static permittivity of 7 to 67 by axis.", "Each charge's spin was chosen at a k-point that splits degenerate levels, and in PBEsol unless another came close there, so a higher one may be the true one. Only the nearest neighbours are listed, so longer bonds may be left out.", "Spin–orbit coupling is left out, though it is strong in the 5d shell of Hf, so any level or spin that involves that shell is less sure.", "The remaining notes are on the crystal's structure and ground state.", "The gap of a halide in r²SCAN is typically 25 to 35% too narrow, by our tests."], "caution": "Some of these results are doubtful; see the notes after them.", "structure": {"cell": {"a": 5.536, "b": 5.792, "c": 9.666, "beta": 123.73}, "sites": [["Na", "2a", 0, 0, 0], ["Na", "4e", 0.221, 0.0596, 0.7399], ["Sc", "2d", 0.5, 0, 0.5], ["F", "4e", 0.1474, 0.1792, 0.4455], ["F", "4e", 0.2483, 0.7137, 0.4198], ["F", "4e", 0.3966, 0.0682, 0.2681]], "relaxed_in": "r²SCAN", "starting_structure": "a measured one from the Crystallography Open Database"}, "values": {"stable_charges": null, "transition_levels": null}, "ground_state": {"method": "r²SCAN", "program": "our DFT code", "energy_above_hull_meV_per_atom": 0, "magnetic_order": "none"}, "notes_on_the_results": {"notes": ["The band edges are HSE06's, by our DFT code, 9.3 eV apart. Aligned by the mean electrostatic potential, HSE06's valence-band top lies 1.05 eV below r²SCAN's, and its conduction-band bottom 0.29 eV above r²SCAN's, whose gap is 7.99 eV with the supercell's settings. Unless it is said below, a deep level stays put while those edges move, so its depth changes by that edge's shift.", "The defect's levels aren't settled, since at a charge of −1 a run didn't finish or didn't settle.", "The study goes on without counting those runs of the defect, so none of the numbers below is settled. As the Fermi level rises through the gap, the defect's charge goes from +1 to 0, then −1. (+1/0) lies 8.12 eV above the valence-band top and 1.21 eV below the conduction-band bottom. (0/−1) lies 8.84 eV above the valence-band top and 0.49 eV below the conduction-band bottom. A missing state could only deepen the donor level.", "At a charge of +1, it has 6 F at 1.98 Å, where Sc had 6 F at 2.02 Å. At a charge of 0, with one unpaired electron and 79% of the atoms' spin on one Hf, it has 6 F at 2.04 to 2.09 Å, where Sc had 6 F at 2.02 Å. At a charge of −1, it has 6 F at 2.04 to 2.14 Å, where Sc had 6 F at 2.02 Å, and one F atom has moved 0.9 Å off its site.", "Formation energy, not settled: −2.25 eV with the Fermi level in mid-gap (−6.91 eV at the valence-band top and 0.72 eV at the conduction-band bottom), under the conditions of growth that favour the defect most, with chemical potentials, counted from the elements at 0 K, of 0.00 eV for Hf and −1.51 eV for Sc, in equilibrium with elemental Hf, solid NaF from the Materials Project and solid Na₅Hf₂F₁₃ from the Materials Project. Where the energy is below zero, the defect would form until it had moved the Fermi level.", "At a charge of 0 the defect can capture a hole from the valence-band top, which frees 8.12 eV. Its luminescence isn't settled, since its levels aren't, so these numbers are only for information. The atoms then move, by 6.2 amu^½ Å in mass-weighted distance, and give 2.47 eV to phonons, so the emission peaks at 5.65 eV. Of that relaxation, 0.79 eV is the correction for the cell's size, mostly for the ions' polarisation beyond it. The motion and its forces are only those within the cell. By the forces that set off that motion, the phonons' mean energy is 41 meV, and so the Huang–Rhys factor is 60. That makes the band 0.75 eV wide at half its height in the cold, and 0.92 eV at 300 K. The two states' parabolas cross 3.2 eV up, which is the classical barrier to capture without light. Any error in HSE06's gap passes into these energies.", "At a charge of −1 at least one starting structure didn't settle, or rearranged the whole cell, and is left out. Where Hf has a partly filled d or f shell, its levels are less sure, since r²SCAN misplaces such a shell."], "on_the_method": {"known_error": "Twenty donors' levels were 0.15 eV from measured ones on average, but the seven deeper than 0.1 eV were 0.4 off and the worst 1.4; formation energies were 0.5 eV off for Schottky and Frenkel pairs, nearly all in halides, and a like calculation of neutral oxygen vacancies was 0.8 eV off."}}, "run_times": {"this_property": ["Our DFT code, r²SCAN single point (20 atoms, 36 k-points): 8 s on 4 vCPUs (AMD EPYC).", "Our DFT code, HSE06 single point with band energies (20 atoms, 24 k-points, bands at 8 k-points): 95 s on 16 vCPUs (AMD EPYC).", "Our DFT code, r²SCAN single point with band energies (20 atoms, 72 k-points, bands at 4 k-points): 17 s on 4 vCPUs (AMD EPYC).", "Our DFT code, r²SCAN DFPT Γ-point phonons, permittivity and Born charges with their ground state (20 atoms, 36 k-points, further k-points of its own for the field's response): 33 s on 16 vCPUs (AMD EPYC).", "pydefect, finite-size charge corrections, 11 runs: 2 to 4 s each on 4 vCPUs, summing to 29 s.", "Its runs, timed or not, include those on the perfect crystal, and any on an element, but not those behind its hull of competing phases."]}}